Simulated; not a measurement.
{"formula": "Sr2Ni4GaGe3", "space_group": "P-4m2", "property": "orbital make-up of the electronic states", "method": {"name": "r²SCAN, with Löwdin's projections of the states", "program": "our DFT code", "known_error": "In our tests on 61 crystals, our DFT code and VASP agreed within 0.05 eV on a centre and 1 point on a share nine times in ten, but another choice of orbitals often changes a share by 10 to 60% of itself, and typically moves a centre by 0.1 eV, or by 0.3 for an early metal's d and 0.7 for a metal's p."}, "notes": ["Our DFT code projects the states on free atoms' orbitals, made orthogonal by Löwdin's method, and our own script averages over energy, so counts and shares are approximate.", "A shell's centre is the mean energy of the middle 80% of its filled states, over all its element's atoms, and its marks are the means around their 10% and 90% points. Its count includes its share of the bonds, so a formally empty shell has one too.", "Energies are from the Fermi level, and states are counted down to −12 eV, or −17 for Ga 4s, Ga 4p, Ge 4s and Ge 4p. A shell may have gaps between its marks, so its centre is a mean and needn't be a level. Weight in a distant band can pull a mark far out, and the centre too.", "Densities of states are of both spins, and are converged to about 5%, except beside narrow peaks and in dips. Those at the Fermi level are averaged over about 0.1 eV, so beside a steep edge they take in its tail.", "The rest of the states lies in shells that aren't named, such as most elements' outer s, or in no orbital, as between the atoms. Most metals' empty p shells aren't projected on, so their neighbours' counts and shares take in part of that weight.", "The empty d shell of Sr is projected on for the shares, and not for the counts.", "The d shell of Sr is wide enough to take in part of the neighbours' states, so its weight at the Fermi level can be too high."], "values": {"filled_shells": {"Ni 3d": {"electrons_per_atom": 8.9, "centre_eV": -1.86, "lower_mark_eV": -3.1, "upper_mark_eV": -0.9}, "Ga 4s": {"electrons_per_atom": 1.4, "centre_eV": -6.35, "lower_mark_eV": -9.2, "upper_mark_eV": -2.2}, "Ga 4p": {"electrons_per_atom": 2.4, "centre_eV": -2.97, "lower_mark_eV": -8.0, "upper_mark_eV": -0.3}, "Ge 4s": {"electrons_per_atom": 1.6, "centre_eV": -8.8, "lower_mark_eV": -10.1, "upper_mark_eV": -4.3}, "Ge 4p": {"electrons_per_atom": 3.3, "centre_eV": -3.0, "lower_mark_eV": -5.1, "upper_mark_eV": -0.6}}, "states_at_the_fermi_level_per_eV_per_atom": 0.62, "mean_states_per_eV_per_atom_in_ranges_from_the_fermi_level": {"−1.5 to 0 eV": 0.84, "−0.3 to 0 eV": 0.72, "0 to 0.3 eV": 0.55, "0 to 1.5 eV": 0.43}, "shares_at_the_fermi_level_percent": {"Ni 3d": 43, "Ge 4p": 24, "Sr 4d": 15, "Ga 4p": 8, "Ge 4s": 2, "Ga 4s": 1, "the rest": 6}, "states_at_the_fermi_level_per_eV_per_atom_of_its_element": {"Sr 4d": 0.47, "Ni 3d": 0.67, "Ga 4s": 0.044, "Ga 4p": 0.52, "Ge 4s": 0.042, "Ge 4p": 0.51}}, "structure": {"cell": {"a": 4.19, "c": 9.841}, "sites": [["Sr", "2g", 0, 0.5, 0.2477], ["Ni", "1a", 0, 0, 0], ["Ni", "1b", 0.5, 0.5, 0], ["Ni", "2g", 0, 0.5, 0.6269], ["Ga", "1c", 0.5, 0.5, 0.5], ["Ge", "1d", 0, 0, 0.5], ["Ge", "2g", 0, 0.5, 0.8809]], "relaxed_in": "r²SCAN", "starting_structure": "a calculated one from the Alexandria database"}, "ground_state": {"method": "r²SCAN", "program": "our DFT code", "energy_above_hull_meV_per_atom": 38, "magnetic_order": "none"}, "notes_on_the_results": {"notes": ["Within 1.5 eV of the Fermi level the density of states, per eV and atom and averaged over about 0.1 eV, is highest (2.83) at the lower end of that range. Within 1.5 eV of the Fermi level it is lowest (0.35) at +1.10 eV."]}, "run_times": {"this_property": ["Our DFT code, r²SCAN single point with density of states, 2 runs (10 atoms, 324 k-points, 1,792-point k-mesh for the density of states): 34 to 45 s each on 16 vCPUs (AMD EPYC).", "Of these, the runs added for the analysis of the shells (methods run: r²SCAN) used 9.1 vCPU-minutes.", "Of these, the runs added for the analysis of the Fermi level (methods run: r²SCAN) used 12 vCPU-minutes.", "A calculation may also rest on runs that weren't added for it."]}}